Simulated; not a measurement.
{"material": "amorphous Ta₆₄La₂₂Hf₁₄ oxide", "family": "optical oxide films and glasses", "design": {"base": "Ta", "second": "Hf", "second_percent": 14, "third": "La", "third_percent": 22, "fourth": null, "fourth_percent": 0}, "nominal_atomic_percent": {"Hf": 4.36, "La": 6.85, "O": 68.85, "Ta": 19.94}, "method": "One cell of this glass, which learned potentials quenched from the melt and DFT then relaxed. One cell's values scatter about the glass's. Springs kept the hot anions from pairing. So fast a quench leaves more disorder than a real glass has, and the composition may really crystallise or unmix. VASP then calculated the cells in r²SCAN+rVV10 at one k-point, without spin. A cell counts as relaxed if no force is over 0.15 eV/Å. A learned potential proposes how the ions follow a strain or a field, and directions in which it slides are pinned. That can leave one cell's modulus a fifth too high. The moduli are Voigt's averages, an upper bound. Neighbours are counted within 1.32 times the cation's usual distance to its three nearest anions, and their means are over the cations. The mean bond length averages each kind of bond's median. The formation energy is from the elements' crystals and molecules, whose runs had their own cutoff and k-meshes, with no correction. The electrons' responses are plain r²SCAN's. The spectrum is of independent electrons on a finer mesh, with the empty bands raised by HSE06's shift. Tauc's line is fitted where α is 30,000 to 200,000 per cm, and no gap is given where it ends well below the cells' lowest transitions. The index is at 633 nm, from ε∞ in a finite field, with that spectrum's dispersion.", "check_against_measurements": {"summary": "Against measurements on dense films and bulk glasses of oxides and oxynitrides, this method's mean error, and its root-mean-square error in a change, were: density 1% low and 5% (45 cases); Young's modulus 18% low and 21% (29 cases); index 1% high and 3% (34 cases); dielectric constant κ 3% low and 37% (76 cases); Tauc gap 13% low and 23% (31 cases, and 1 with no value). Over amorphous materials of all sorts, they were 1% high and 2% for 50 bond lengths, and 1% high and 13% for 53 coordination numbers. No formation energy or thermal conductivity was compared.", "properties": {"density": {"bar": "met", "least_change_taken_as_resolved": "12%"}, "Young's modulus": {"bar": "missed, with an error in a change of 21% (23% among films), against a bar of 11% and 64% for predicting no change", "least_change_taken_as_resolved": "26%"}, "refractive index": {"bar": "missed, with an error in a change of 4.1% among films, against a bar of 3.5% and 19% for predicting no change", "least_change_taken_as_resolved": "7%"}, "dielectric constant κ": {"bar": "missed, with an error in a change of 37% (45% among films), against a bar of 15% and 90% for predicting no change", "least_change_taken_as_resolved": "57%"}, "Tauc gap": {"bar": "missed, with an error in a change of 23%, against a bar of 9% and 39% for predicting no change", "least_change_taken_as_resolved": "26%"}, "mean bond length": {"bar": "missed, with an error in a change of 2.7% among films, against a bar of 2% and 22% for predicting no change", "least_change_taken_as_resolved": "4%"}, "mean coordination number": {"bar": "missed, with an error in a change of 13% (15% among films), against a bar of 10% and 69% for predicting no change", "least_change_taken_as_resolved": "17%"}}}, "atoms_in_the_cell": {"Hf": 4, "La": 7, "O": 71, "Ta": 21}, "density_g_per_cm3": 7.929, "youngs_modulus_gpa": 97.71, "mean_coordination": 6.312, "mean_bond_length_angstrom": 2.14, "formation_energy_ev_per_atom": -3.293, "static_dielectric_constant": 20.201, "refractive_index": 2.112, "tauc_gap_ev": 4.782, "bulk_modulus_gpa": 86.214, "shear_modulus_gpa": 37.262, "electronic_dielectric_constant": 4.299, "hse06_gap_between_levels_at_gamma_ev": 4.59, "failures": [], "structure_from_the_learned_potential": {"cubic_cell_side_angstrom": 11.471, "positions_angstrom": {"Hf": [[1.916, 3.601, 8.742], [5.601, 10.502, 0.355], [0.875, 7.463, 2.846], [10.275, 9.731, 4.616]], "La": [[7.255, 4.798, 4.164], [4.695, 10.855, 4.537], [7.482, 0.989, 9.454], [10.642, 3.466, 3.313], [0.137, 6.917, 9.161], [2.231, 10.047, 8.78], [8.021, 0.759, 2.782]], "O": [[0.918, 5.086, 7.847], [7.861, 5.881, 6.114], [1.775, 0.544, 2.531], [1.918, 6.169, 1.287], [9.634, 2.449, 6.87], [11.42, 9.403, 9.207], [0.382, 0.046, 7.678], [2.038, 8.646, 1.703], [2.974, 2.331, 0.71], [4.285, 9.237, 7.904], [10.678, 6.5, 2.341], [10.681, 4.568, 5.368], [7.321, 5.924, 0.033], [3.545, 3.285, 7.604], [6.691, 0.6, 4.965], [9.266, 0.029, 4.952], [1.185, 4.687, 10.6], [2.29, 6.437, 4.026], [6.623, 2.81, 2.669], [4.474, 8.809, 0.516], [6.82, 2.22, 7.192], [3.773, 11.156, 10.529], [6.168, 10.151, 9.812], [0.964, 2.077, 4.343], [11.362, 9.525, 2.794], [2.957, 3.558, 4.516], [7.155, 8.466, 7.39], [9.97, 7.112, 7.651], [9.409, 7.932, 0.361], [5.633, 3.78, 0.177], [8.837, 9.751, 9.555], [5.992, 4.625, 8.921], [0.929, 0.021, 0.051], [4.17, 1.541, 3.053], [5.148, 1.882, 9.211], [2.03, 1.525, 9.574], [8.84, 4.581, 2.272], [3.446, 6.322, 6.25], [8.584, 2.55, 4.466], [0.478, 8.054, 4.783], [10.824, 2.497, 0.084], [5.966, 10.598, 2.403], [8.627, 9.888, 3.048], [3.794, 4.035, 2.183], [8.538, 0.116, 7.558], [2.889, 0.447, 6.085], [7.051, 8.971, 0.8], [7.6, 11.345, 0.204], [8.342, 3.011, 10.269], [3.156, 9.122, 5.187], [9.994, 5.396, 11.273], [10.495, 0.97, 2.526], [2.185, 8.052, 10.29], [5.202, 5.786, 3.724], [4.019, 5.909, 0.051], [1.573, 8.116, 7.483], [6.072, 8.872, 4.329], [10.148, 10.593, 0.658], [7.709, 7.01, 2.584], [3.39, 3.707, 10.222], [1.273, 3.614, 1.989], [10.087, 0.551, 9.664], [0.943, 2.672, 6.93], [5.276, 1.156, 0.458], [10.004, 9.525, 6.674], [11.384, 2.886, 9.159], [0.402, 10.938, 5.065], [9.847, 4.709, 8.556], [5.534, 7.17, 9.676], [5.33, 4.286, 5.897], [9.071, 8.055, 4.804]], "Ta": [[3.819, 1.569, 10.517], [9.94, 3.845, 10.245], [0.201, 11.173, 1.875], [1.149, 0.901, 5.969], [10.229, 10.492, 8.235], [5.82, 8.707, 8.687], [8.746, 9.672, 11.418], [3.01, 7.683, 0.407], [8.599, 7.494, 6.514], [3.782, 5.24, 4.721], [9.043, 6.24, 1.337], [5.096, 2.699, 1.701], [10.841, 3.855, 7.047], [2.396, 2.385, 3.019], [8.225, 1.272, 5.952], [7.114, 8.844, 2.843], [0.135, 1.298, 10.38], [5.791, 5.409, 10.677], [2.166, 7.742, 5.753], [5.392, 3.429, 7.583], [2.488, 4.428, 0.473]]}}, "structure_relaxed_by_dft": {"cubic_cell_side_angstrom": 11.152, "positions_angstrom": {"Hf": [[2.245, 3.658, 8.409], [5.434, 10.154, 0.425], [0.674, 7.433, 2.749], [9.632, 9.085, 4.632]], "La": [[7.344, 5.011, 3.931], [4.445, 10.639, 4.743], [7.136, 0.867, 9.023], [10.322, 3.326, 3.007], [0.25, 6.786, 9.229], [2.199, 9.953, 8.398], [7.974, 0.238, 2.454]], "O": [[0.96, 5.027, 7.595], [7.134, 5.381, 6.414], [1.942, 0.482, 2.497], [1.695, 6.261, 1.143], [10.186, 1.997, 6.179], [11.051, 9.119, 8.876], [0.373, 0.398, 8.022], [1.672, 8.787, 1.504], [3.043, 2.452, 0.899], [4.153, 9.226, 7.265], [10.23, 6.55, 2.111], [10.469, 4.553, 5.114], [7.042, 6.041, 10.88], [3.966, 3.787, 7.359], [6.58, 0.572, 4.815], [9.102, 11.141, 4.546], [1.443, 4.647, 10.205], [2.207, 6.407, 3.695], [6.824, 2.413, 2.557], [4.566, 8.379, 1.27], [6.76, 2.372, 6.826], [3.59, 10.721, 10.597], [5.69, 9.411, 9.651], [0.972, 1.835, 4.28], [10.997, 9.399, 3.1], [2.674, 3.733, 4.491], [6.775, 7.912, 7.349], [9.686, 6.486, 7.743], [9.392, 7.658, 10.96], [5.744, 3.862, 0.517], [8.371, 9.513, 9.005], [6.209, 4.374, 8.742], [0.888, 0.008, 11.109], [4.174, 1.669, 3.309], [4.885, 1.446, 8.983], [2.093, 1.718, 9.396], [8.642, 4.47, 1.83], [3.548, 6.302, 5.824], [8.414, 2.831, 4.436], [0.194, 7.607, 4.778], [10.445, 2.483, 11.105], [5.734, 10.241, 2.451], [8.009, 9.109, 3.333], [3.9, 4.132, 2.397], [8.467, 0.323, 7.196], [2.523, 0.252, 6.239], [7.045, 8.717, 0.77], [7.3, 11.013, 0.03], [7.901, 2.726, 10.1], [2.674, 8.991, 4.785], [9.711, 5.241, 10.575], [10.413, 1.012, 2.331], [2.501, 8.065, 10.002], [5.196, 6.384, 3.335], [3.928, 5.885, 0.293], [1.621, 7.881, 7.344], [5.64, 8.657, 4.517], [9.742, 10.144, 0.921], [7.476, 6.759, 2.337], [3.725, 3.741, 10.066], [1.318, 3.706, 2.005], [9.634, 0.358, 9.536], [1.357, 2.671, 6.815], [5.2, 1.128, 0.631], [9.1, 8.852, 6.6], [11.087, 2.918, 8.81], [10.975, 10.348, 6.031], [9.154, 3.969, 7.853], [4.734, 6.582, 9.073], [5.313, 4.232, 4.991], [8.654, 7.047, 4.851]], "Ta": [[3.738, 1.448, 10.394], [9.447, 3.603, 9.754], [0.41, 10.79, 1.828], [0.814, 0.952, 6.002], [9.908, 10.213, 7.852], [5.26, 8.21, 8.325], [8.537, 9.367, 10.895], [2.943, 7.668, 0.571], [8.3, 6.963, 6.672], [3.827, 5.324, 4.197], [8.683, 6.159, 0.965], [5.196, 2.634, 1.856], [10.741, 3.8, 6.765], [2.423, 2.451, 3.095], [8.12, 1.321, 5.55], [6.265, 8.284, 2.847], [0.104, 1.248, 9.908], [5.517, 5.167, 10.295], [2.01, 7.515, 5.562], [5.789, 3.952, 6.913], [2.56, 4.44, 0.537]]}}, "run_times": ["melt and quench on the learned potential PET-MAD-S 1.6 (with VASP's single points, to correct its pressure), 6 runs (96 to 103 atoms): 8,131 to 13,511 s each on 4 vCPUs (AMD EPYC).", "r²SCAN+rVV10 relaxation in VASP, 6 runs (96 to 103 atoms): 2,037 to 11,901 s each on 16 vCPUs (AMD EPYC, Intel Xeon).", "r²SCAN response to a field in VASP, 4 runs (96 to 103 atoms): 1,927 to 4,122 s each on 16 vCPUs (AMD EPYC, Intel Xeon).", "r²SCAN+rVV10 force constants in VASP, 4 runs (96 to 103 atoms): 960 to 1,622 s each on 16 vCPUs (AMD EPYC, Intel Xeon).", "r²SCAN+rVV10 elastic constants in VASP, 6 runs (96 to 103 atoms): 1,303 to 3,896 s each on 16 vCPUs (AMD EPYC, Intel Xeon).", "HSE06 levels in VASP, 4 runs (96 to 103 atoms): 327 to 569 s each on 16 vCPUs (AMD EPYC, Intel Xeon).", "r²SCAN optical spectrum in VASP, 4 runs (96 to 103 atoms): 979 to 1,343 s each on 16 vCPUs (AMD EPYC).", "a step, with no result: 8,186 s on 16 vCPUs (AMD EPYC)."]}